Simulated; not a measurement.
{"formula": "KCePuS4", "space_group": "Imma", "property": "Bader charges", "method": {"name": "r²SCAN+rVV10, with Bader's analysis of the density", "program": "our DFT code", "known_error": "In our tests on over 100 crystals, our DFT code's and VASP's mean charges of an element differed by 0.01 e in the median, and by about 0.3 e at most, in perchlorates, where our DFT code's match a calculation with all the electrons."}, "notes": ["A Bader charge is not an oxidation state: in a salt it's usually smaller, and in an alloy it also counts how the atoms share the space.", "Our own script averages the atoms' charges, and gives any maximum of the density on a bond between two like atoms of a non-metal or metalloid to those atoms.", "Electrons between the atoms, as in an electride, count as an atom's unless the density has a maximum there.", "The values leave out spin–orbit coupling.", "The remaining notes are on the crystal's structure and ground state.", "r²SCAN leaves the 4f electron of trivalent Ce at the Fermi level, which can make an insulator a metal. A partly filled 4f shell has several states in r²SCAN, and a calculation can end in one that is up to 0.1 eV per atom above the lowest.", "A partly filled 5f shell has several states in r²SCAN, and a calculation can end in one that is up to 0.1 eV per atom above the lowest, with another gap and another ranking of the magnetic orders.", "r²SCAN puts the filled 5f levels of plutonium too high and the empty ones too low, which can close a gap, and then makes its magnetic order unreliable.", "r²SCAN+rVV10 can give a metal moments that are too large, or that the real one lacks, and can choose the wrong order."], "caution": "The crystal's structure or ground state is in some doubt; see the notes after the results.", "values": {"mean_charges_e": {"K": 0.83, "Ce": 1.96, "Pu": 1.95, "S": -1.19}, "mean_basin_volumes_Å3": {"K": 22.4, "Ce": 20.1, "Pu": 20.2, "S": 35.9}}, "structure": {"cell": {"a": 8.413, "b": 8.504, "c": 11.872}, "sites": [["K", "4e", 0, 0.25, 0.6269], ["Ce", "4a", 0, 0, 0], ["Pu", "4c", 0.25, 0.25, 0.25], ["S", "8h", 0, 0.0431, 0.2341], ["S", "8i", 0.214, 0.25, 0.0203]], "relaxed_in": "r²SCAN+rVV10", "starting_structure": "a calculated one from the Alexandria database"}, "ground_state": {"method": "r²SCAN+rVV10", "program": "our DFT code", "energy_above_hull_meV_per_atom": 88, "magnetic_order": "ferromagnetic", "kind_of_order_is_decided_in_this_method": false}, "notes_on_the_results": {"notes": ["The basins leave out 3% of the cell, where the density is under 0.001 electrons per bohr³.", "The remaining notes are on the crystal's structure and ground state.", "The ground state's moments on plutonium are the spins alone, without the orbital moments that spin–orbit coupling brings. The real moments on plutonium, and their order, may be quite different, or they may vanish.", "The magnetic order is undecided, since the lowest states are too close to rank with confidence."]}, "run_times": {"this_property": ["Our DFT code, r²SCAN+rVV10 single point with Bader charges (14 atoms, 6×6×6 k-mesh, spin-polarised): 2.5 min on 16 vCPUs (Intel Xeon)."]}}